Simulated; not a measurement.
{"step": "H2* → 2 H*", "covered_by": "CH3*, 7 in the cell, or 6.9 a nm²", "face": "Ru(0001)", "about": "Part of a network of reactions for the thermal atomic layer deposition of Ru on itself. The slab was cut from the crystal at rev-vdW-DF2's lattice (a = 2.711, c = 4.276 Å), and is 6.4 Å thick, with its lowest 50% of atoms held. In rev-vdW-DF2's tests of this slab with Cl, CO and an adatom, a finer k-mesh than the energies' moved an energy of adsorption by up to 0.01 eV (0.5%), a wider cell (where the site was the same) by 0.01 eV (0.6%), and more held layers by 0.07 eV (3.3%), where the percentages are of those energies' mean size.", "method": "Plane-wave PAW DFT in our DFT code. rev-vdW-DF2 made the structures and vibrations, from starts that learned potentials proposed, and r²SCAN+rVV10, optB88-vdW and RPBE are single points on those structures. optB88-vdW is close kin to rev-vdW-DF2, so their agreement shows little. RPBE has no dispersion, so it binds large fragments too weakly, to the slab and to each other. A star marks what is adsorbed. Energies are electronic, with no zero-point energy unless they say so. PET-MAD ran with D3 dispersion. The slab is Ru64, with its lowest 32 atoms held, in a cell of 1.02 nm² by 22.5 Å, with a dipole correction. Its k-mesh is 2×2 shifted for structures and 3×3 shifted for energies, which are extrapolated from a Gaussian smearing of 0.2 eV. Each energy had a search for lower electronic states. rev-vdW-DF2's also tested for a magnet, and the other methods have spin only where it found one. In a bond or a structure the slab's atoms are marked (s) and the layer's (l), and z is from the slab's highest atom under the layer alone. Atoms count as bonded within 1.22 times the sum of their covalent radii plus 0.1 Å, and hollows of different stacking aren't told apart. Wavenumbers are with the slab held still, so by the reduced mass the stretch of a bond to one of its atoms is too low, by up to about half where that atom is much the lighter. The layer is held still too, so the stretch of a heavy atom's bond to one of its light atoms can be several times too low. The layer's copies are spectators, and whatever the equation names is added to them. Every structure has that same count, which stay whole on the slab but are arranged anew, and its energy is taken against the layer alone, as its own search arranged it, which needn't be the lowest way. What is added can squeeze the spectators into the rest of a small cell, which can cost more than on a wide face at this coverage. Only a metal atom that is added, bare or in a complex, may bond to spectators, and not if one of its ligands is their like. Any other bond to one counts as another species, and so as another step. Whether such a layer would form, or last at a process's temperature, isn't tested here. Each reactant and product is at its lowest found, in a cell of its own with the whole layer. But H2* was sought by landing the free molecule, so a lower form may lie behind a barrier. A path may pass through such a form, and the values still count from the given one.", "the_layer_alone_in_rev-vdW-DF2": {"copies_by_their_bonds": {"C to 3 Ru": 4, "C to 1 Ru": 2, "C to 2 Ru": 1}}, "search": "The learned potential PET-MAD began 18 scans and 40 guesses with the bonds half made, tried tops in 64 further arrangements of the spectators, and refined the lowest. DFT tried 3 of its lowest paths, and a lower one may exist. Moves between sites, of the spectators too, are taken to be faster than the step.", "known_errors": ["Against 15 barriers of small molecules on Ru, Rh, Ir and NiAl, derived from measurements (three are those of functionals that match molecular beams, one of them RPBE), the mean absolute error was 0.41 eV (46% of the mean size) in rev-vdW-DF2, 0.50 (55%) in r²SCAN+rVV10, 0.35 (39%) in optB88-vdW and 0.16 (18%) in RPBE. On average rev-vdW-DF2 put the 7 from the gas 0.56 eV (77%) too low, the 5 splittings on the surface 0.29 eV (31%) too low and the 3 recombinations 0.28 eV (22%) too high. In rev-vdW-DF2, 29 differences between them of over 0.2 eV (0.87 on average) were 58% off, and 86% had the right sign. So rev-vdW-DF2 missed our pass mark (0.2 eV and 25%, with differences under 50% off and 85% right in sign). RPBE met it. Trends between faces are barely tested. No measured case had a halogen, a precursor or a large ligand, or was on Mo or a silicide.", "That check is of clean faces. Among spectators only two values were checked, water's binding among O on Ru and CO's barrier to burning among O on Rh (with 0.44 of a layer, against the measured 0.5), and the mean absolute error was 0.18 eV (20% of the mean size) in rev-vdW-DF2, 0.33 (37%) in r²SCAN+rVV10, 0.18 (21%) in optB88-vdW and 0.27 (30%) in RPBE. These are too few for a pass.", "A lower arrangement may exist. A fragment that is no step's reactant has seldom had such a start.", "Of 161 random states and tops on covered faces, a search twice as long from another seed found one lower by over 0.1 eV for 29 (18%), by 1.12 eV at most, and only a higher one for 25. It found one for 1 of the 2 that had none.", "In 14 random cases with no spin in the narrower cells, VASP's r²SCAN+rVV10 gave the saddles' heights over their two ends within 0.008 eV of this program's on average (1.0% of their mean size), and 0.04 eV at worst."], "outcome": "The top is a saddle that was converged on DFT's forces, with a negative curvature along its mode. DFT relaxations from its two sides gave the structures before and after it. Those could stop at 0.05 eV/Å, so either may be a shelf and no true minimum.", "top_above_the_reactants_eV": {"covered": {"rev-vdW-DF2": 0.01, "r²SCAN+rVV10": 0.0, "optB88-vdW": 0.03, "RPBE": 0.02, "range": "0.03 eV, of values near zero (0.03 eV without RPBE)"}, "clean": {"rev-vdW-DF2": 0.04, "r²SCAN+rVV10": 0.02, "optB88-vdW": 0.05, "RPBE": 0.04}}, "top_above_the_free_molecule_eV": {"covered": {"rev-vdW-DF2": -0.39, "r²SCAN+rVV10": -0.53, "optB88-vdW": -0.34, "RPBE": -0.09, "range": "0.44 eV, 130% of their mean size (0.19 eV without RPBE)", "signs": "agree"}, "clean": {"rev-vdW-DF2": -0.49, "r²SCAN+rVV10": -0.67, "optB88-vdW": -0.39, "RPBE": -0.25}}, "top_above_the_products_eV": {"covered": {"rev-vdW-DF2": 0.36, "r²SCAN+rVV10": 0.45, "optB88-vdW": 0.29, "RPBE": 0.31, "range": "0.16 eV, 45% of their mean size (0.16 eV without RPBE)"}, "clean": {"rev-vdW-DF2": 0.75, "r²SCAN+rVV10": 0.79, "optB88-vdW": 0.72, "RPBE": 0.7}}, "reaction_energy_eV": {"covered": {"rev-vdW-DF2": -0.35, "r²SCAN+rVV10": -0.44, "optB88-vdW": -0.26, "RPBE": -0.29, "range": "0.18 eV, 54% of their mean size (0.18 eV without RPBE)", "signs": "agree"}, "clean": {"rev-vdW-DF2": -0.71, "r²SCAN+rVV10": -0.77, "optB88-vdW": -0.67, "RPBE": -0.66}}, "rise_of_the_top_from_the_clean_face_eV": {"rev-vdW-DF2": 0.1, "r²SCAN+rVV10": 0.14, "optB88-vdW": 0.05, "RPBE": 0.16, "range": "0.11 eV, 98% of their mean size (0.09 eV without RPBE)", "signs": "agree"}, "entrance": "PET-MAD pressed the molecule through the layer onto the slab and lifted it off in several ways, and DFT relaxed only the highest point of the lowest one or two, with the height of its centre held and springs that keep its bonds from stretching far, which can raise it. A point whose layer then moved by over 0.8 Å is passed over, so the easiest way in may be lower. It lay 4.3 Å from the slab, and at 0.00 eV against the free molecule in rev-vdW-DF2. So no clear barrier over the gas was seen, but the potential may hide one further in.", "rates": {"about": "By transition-state theory, at kT/h over the highest in free energy of the top and the two sides, with no tunnelling, diffusion or count of equivalent paths. Where two fragments meet, a constant is per site, and is to be multiplied by both coverages. The adsorbate's atoms vibrate harmonically on a rigid slab, with imaginary modes and those under 50 cm⁻¹ raised to that, which understates the entropy of what is loosely bound. They leave out the layer's own vibrations and the entropy of its arrangements.", "°C": [200, 300, 400], "forward": "In every method its free energy only falls, so it's at the theory's ceiling of kT/h, about 1e13 per s.", "backward": {"rev-vdW-DF2_zero_point_change_to_the_top_eV": -0.05, "rev-vdW-DF2_prefactor_over_the_top_at_300_°C_per_s": "3.4e+13", "log10_rate_constant_per_s": {"rev-vdW-DF2": [9.6, 10.4, 11.0], "r²SCAN+rVV10": [8.6, 9.6, 10.3], "optB88-vdW": [10.5, 11.2, 11.7], "RPBE": [10.2, 10.9, 11.5], "range": [1.9, 1.6, 1.4], "range_without_RPBE": [1.9, 1.6, 1.4]}}, "from_the_gas": {"about": "Of an ideal gas that is trapped at every collision, and then either leaves or takes this step, on 15 sites a nm². It assumes a free way to where the path begins, which may be a ready hole in the layer, so the real chance may be orders of magnitude lower.", "collisions_per_site_and_s_at_10_Pa": [57000.0, 52000.0, 48000.0], "log10_chance_per_collision_if_the_way_in_is_free": {"rev-vdW-DF2": [0.0, 0.0, 0.0], "r²SCAN+rVV10": [0.0, 0.0, 0.0], "optB88-vdW": [0.0, 0.0, 0.0], "RPBE": [-1.0, -1.0, -1.0], "range": [1.0, 1.0, 1.0], "range_without_RPBE": [0.0, 0.0, 0.0]}}}, "in_rev-vdW-DF2": {"apart": {"H2*": "H to 1 Ru (×2)", "H*": "H to 3 Ru"}, "along_the_path": {"before": {"eV_against_the_top_on_the_structures_mesh": -0.01, "parting_H1–H2_Å": 0.92, "bonded": "H to 1 Ru (×2)"}, "top": {"eV_against_the_top_on_the_structures_mesh": 0.0, "parting_H1–H2_Å": 1.08, "bonded": "H to 1 Ru (×2)"}, "after": {"eV_against_the_top_on_the_structures_mesh": -0.28, "parting_H1–H2_Å": 2.1, "bonded": "H to 1 Ru; H to 3 Ru"}}, "at_the_top": {"bonds_to_the_slab_Å": {"H1–Ru(s)": [1.68], "H2–Ru(s)": [1.68]}, "bader_charge_e": -0.15, "bader_charges_e": {"H1": -0.09, "H2": -0.06}, "work_function_eV": {"the_layer_alone": 4.08, "with_it": 4.21}, "wavenumbers_cm-1": "568i 243 340 468 1819 1849", "to_the_nearest_spectators_Å": ["H2–H(l) 2.58", "H2–H(l) 2.65", "H1–C(l) 3.03"], "structure_Å": "H1 0.00 0.00 1.66; H2 0.05 -1.06 1.43; Ru(s) 0.01 -0.19 -0.01; H(l) 1.85 -2.77 2.13; H(l) -1.84 -2.76 2.14; C(l) -2.69 1.40 1.66"}}, "doubts": ["Some of these results are doubtful; see the notes after them."], "notes_on_the_results": {"doubts": ["On PET-MAD 9 of 40 starts of H2* on the clean face broke up, so it may split as it lands. Its state is only the lowest that stayed whole."]}, "run_times": ["a search for a fragment's layers with the learned potential PET-MAD (120 atoms): 2,572 s on 16 vCPUs (AMD EPYC).", "anneals by molecular dynamics, and relaxations with a learned potential, and not DFT (92 atoms): 92 s on one shared H100.", "relaxations with a learned potential, and not DFT (92 atoms): 1 s on one shared H100.", "rev-vdW-DF2 relaxation of a slab in our DFT code, 4 runs (92 atoms): 46 to 108 s each on 16 vCPUs (AMD EPYC).", "rev-vdW-DF2 single point on a slab in our DFT code, with a search for lower electronic states, 3 runs (92 to 94 atoms): 49 to 396 s each on 16 vCPUs (AMD EPYC, Intel Xeon).", "a search for a fragment's poses with the learned potential PET-MAD (66 atoms): 158 s on 16 vCPUs (AMD EPYC).", "a search for a step's saddles with the learned potential PET-MAD, 2 runs (66 to 94 atoms): 365 to 881 s each on 16 vCPUs (AMD EPYC).", "a search for a fragment's poses among spectators with the learned potential PET-MAD (94 atoms): 646 s on 16 vCPUs (AMD EPYC).", "rev-vdW-DF2 search for a saddle and its ends in our DFT code, with the learned potential PET-MAD choosing the steps (94 atoms): 959 s on 16 vCPUs (Intel Xeon).", "r²SCAN+rVV10 single point on a slab in our DFT code, with a search for lower electronic states, 2 runs (92 to 94 atoms): 120 to 294 s each on 16 vCPUs (AMD EPYC, Intel Xeon).", "optB88-vdW single point on a slab in our DFT code, with a search for lower electronic states, 2 runs (92 to 94 atoms): 42 to 48 s each on 16 vCPUs (AMD EPYC).", "RPBE single point on a slab in our DFT code, with a search for lower electronic states, 2 runs (92 to 94 atoms): 34 to 80 s each on 16 vCPUs (AMD EPYC, Intel Xeon).", "rev-vdW-DF2 force constants of an adsorbate by finite differences in our DFT code (94 atoms): 391 s on 16 vCPUs (Intel Xeon)."]}